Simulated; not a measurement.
{"material": "A free film of monoclinic (P2₁/c) HfO2 with (001) faces, 6 layers of cations thick, in a 2×1 cell, at its crystal's own lattice, bare, doped with 1 × (2 Al for Hf and 1 O vacancy) in the cell", "series": ["A free film of HfO2, 6 layers of cations thick, with 4 in each, at its crystal's own lattice, doped with 1 × (2 Al for Hf and 1 O vacancy) in the cell. What changes is the phase and its face.", "A free film of monoclinic (P2₁/c) HfO2 with (001) faces, 6 layers of cations thick, in a 2×1 cell, at its crystal's own lattice, bare, doped with 1 × (a dopant's neutral group) in the cell. What changes is the dopant.", "A free film of a compound in the phase monoclinic (P2₁/c) with (001) faces, 6 layers of cations thick, in a 2×1 cell, at its crystal's own lattice, bare, doped with 1 × (2 Al for the host's cation and 1 O vacancy) in the cell. What changes is the compound."], "method": "Plane-wave PAW DFT in VASP 6.6.1, with static nuclei and a 600 eV cutoff, on a neutral periodic film of Hf22Al2O47 with 14 Å of vacuum and a dipole correction. It was cut from the crystal's r²SCAN+rVV10 structure (indexed on a cell of 5.087, 5.183 and 5.249 Å at 90.0°, 99.3° and 90.0°), with a face of 10.174 × 5.183 Å at 90.0°. Energies are on a 1×2 k-mesh that is shifted off Γ. Levels are on a 1×2 one with Γ, which can miss a band's edge, and so are HSE06's energies, as differences from r²SCAN+rVV10's. One-shot HSE06 is HSE06's energy and levels on r²SCAN+rVV10's orbitals, without self-consistency. There is no vibrational energy, substrate or electrode. The cell has 24 cation sites, 4 in each layer, so the dopants aren't dilute. At each depth the learned potential PET-MAD, with an electrostatic term of ours, searched their sites and surroundings, from the undoped film's r²SCAN+rVV10 structure. The dopants stay in the named layers of cations, or for an anion beside them, and anything that only balances their charge may lie about a layer further. The middle is only 2 layers under a face's, so it isn't the bulk. It is both central layers, which dopants may share, so the sign of the vacuum's step there can depend on which the search took. r²SCAN+rVV10 relaxed the lowest few, with every atom free and steps from PET-MAD, and the other functionals' values are single points on the lowest that keeps the phase, or failing that the lowest. For the solution energy the undoped film takes up 2 cations of corundum and gives off 2 cations of monoclinic HfO2. By our own mark, a doped film keeps its phase if the bonds of the half of its cations that lie furthest from the dopants are, as vectors, within 0.16 Å of the undoped film's on average.", "known_errors": ["r²SCAN+rVV10's segregation energies, against 4 estimated from annealed surfaces (Y in ZrO2 and Al2O3, Ca in MgO and Mg in Al2O3): 143% off on average (our mark is 50%), and 3 are too large in size; 4 of 4 have the right sign. This missed our marks. Their trends across dopants, and the solution energies, are unchecked.", "The crystals' ionisation energies in HSE06, one-shot or self-consistent, against 9 from photoemission on oxides and GaN: 7% off on average (our mark is 10%), and 3 are too large in size; the changes between them are 71% off (mark 50%), and 24 of 27 go the right way. This missed our marks.", "A search with twice the effort, from another seed, found a lower form, by over 0.05 eV a cell, in 3 of 35 of the dopants' depths that keep their phase. The largest gain was 1.05 eV a cell, or 70% of their mean solution energy.", "In PBEsol, Quantum ESPRESSO's energies for each area differ from VASP's by 1.1% on average, in 82 of our bare films.", "On average over the 348 of our bare HfO2 films that had both, one-shot HSE06 differs from self-consistent HSE06 by 0.3% in the energy for each area, +0.05 eV (+0.6%) in the ionisation energy and +0.13 eV (+2.5%) in the gap.", "Another code, our DFT code, with its own PAW files, puts the polar, antipolar and tetragonal crystals' r²SCAN+rVV10 energies over the monoclinic's within 2.1 meV per cation of VASP's, and within 3.5%.", "A dopant's own empty level may be further off. One-shot gaps are wider than self-consistent ones by 10% in TiO2, 32% in CeO2, and within 5% of them in our other compounds that had both.", "A doped film often has several nearly tied forms, and which is lowest can change the vacuum's step by 1 eV, or as much as its whole size."], "thickness_at_the_crystal's_density_nm": 1.55, "segregation_energy_eV_per_Al": {"about": "The film's energy with the dopants there, over that with them in its middle.", "in the top layer": {"r²SCAN+rVV10": -1.285, "r²SCAN": -1.153, "PBEsol": -1.161, "LDA": -1.356, "one-shot HSE06": -1.06, "methods_agree_on_the_sign": "yes"}, "in the second layer": {"r²SCAN+rVV10": -0.627, "r²SCAN": -0.609, "PBEsol": -0.613, "LDA": -0.662, "one-shot HSE06": -0.633, "methods_agree_on_the_sign": "yes"}}, "about_the_edges": "Against the vacuum beside each face. The film's own edges are its last filled and first empty levels, wherever in the film they lie.", "the_undoped_film's_own_edges_eV": {"r²SCAN+rVV10": {"top": {"ionisation_energy": 7.4, "electron_affinity": 3.22}, "bottom": {"ionisation_energy": 7.4, "electron_affinity": 3.22}, "gap": 4.18}, "one-shot HSE06": {"top": {"ionisation_energy": 8.17, "electron_affinity": 2.78}, "bottom": {"ionisation_energy": 8.17, "electron_affinity": 2.78}, "gap": 5.39}}, "about_the_sites": "Coordinations are Hoppe's effective ones, with their weighted bond lengths, and charges are Bader's. A vacancy's place is the undoped film's O site that is left over when the others are paired with the doped film's anions. Those often move so that two or more sites share the vacancy, and another of them, a few Å away, could then as well have been given.", "with_the_dopants": {"in the top layer": {"search": "PET-MAD relaxed 806 starts, of which 0 left the phase, and r²SCAN+rVV10 relaxed 3. Of PET-MAD's starts, 10 came from the forms that like dopants or hosts take. The others ended +0.04 and +0.08 eV from this one.", "r²SCAN+rVV10_change_in_the_bonds_far_from_them_A": 0.01, "that_change_in_each_layer_from_the_top_A": [0.68, 0.15, 0.05, 0.02, 0.01, 0.0], "solution_energy_eV_per_Al": {"r²SCAN+rVV10": 0.155, "r²SCAN": 0.161, "PBEsol": 0.143, "LDA": 0.157, "one-shot HSE06": 0.174, "methods_agree_on_the_sign": "yes"}, "change_from_the_undoped_film_in_the_top's_vacuum_over_the_bottom's_eV": {"PBEsol": 0.35, "LDA": 0.35}, "the_film's_own_edges_eV": {"r²SCAN+rVV10": {"top": {"ionisation_energy": 7.56, "electron_affinity": 3.61}, "bottom": {"ionisation_energy": 7.17, "electron_affinity": 3.22}, "gap": 3.95}, "one-shot HSE06": {"top": {"ionisation_energy": 8.35, "electron_affinity": 3.17}, "bottom": {"ionisation_energy": 7.95, "electron_affinity": 2.78}, "gap": 5.17}}, "r²SCAN+rVV10_sites": [{"what": "Al", "depth_under_the_top_layer_A": 0.36, "coordination": 4.7, "bond_A": 1.869, "bader_charge_e": 2.5}, {"what": "Al", "depth_under_the_top_layer_A": 0.13, "distances_to_those_before_A": [3.71], "coordination": 3.9, "bond_A": 1.798, "bader_charge_e": 2.47}, {"what": "O vacancy", "depth_under_the_top_layer_A": -1.29, "distances_to_those_before_A": [2.55, 3.24]}]}, "in the second layer": {"search": "PET-MAD relaxed 877 starts, of which 0 left the phase, and r²SCAN+rVV10 relaxed 5. Of PET-MAD's starts, 30 came from the forms that like dopants or hosts take. The others ended +0.08, +0.55, +0.62 and +0.65 eV from this one.", "r²SCAN+rVV10_change_in_the_bonds_far_from_them_A": 0.06, "that_change_in_each_layer_from_the_top_A": [0.61, 0.67, 0.35, 0.1, 0.06, 0.04], "solution_energy_eV_per_Al": {"r²SCAN+rVV10": 0.813, "r²SCAN": 0.706, "PBEsol": 0.69, "LDA": 0.851, "one-shot HSE06": 0.601, "methods_agree_on_the_sign": "yes"}, "change_from_the_undoped_film_in_the_top's_vacuum_over_the_bottom's_eV": {"r²SCAN": 1.21, "PBEsol": 1.1, "LDA": 1.1}, "the_film's_own_edges_eV": {"r²SCAN+rVV10": {"top": {"ionisation_energy": 8.27, "electron_affinity": 4.43}, "bottom": {"ionisation_energy": 7.06, "electron_affinity": 3.23}, "gap": 3.83}, "one-shot HSE06": {"top": {"ionisation_energy": 9.03, "electron_affinity": 3.99}, "bottom": {"ionisation_energy": 7.82, "electron_affinity": 2.78}, "gap": 5.04}}, "r²SCAN+rVV10_sites": [{"what": "Al", "depth_under_the_top_layer_A": 2.55, "coordination": 3.9, "bond_A": 1.771, "bader_charge_e": 2.48}, {"what": "Al", "depth_under_the_top_layer_A": 2.06, "distances_to_those_before_A": [3.26], "coordination": 5.6, "bond_A": 1.907, "bader_charge_e": 2.52}, {"what": "O vacancy", "depth_under_the_top_layer_A": 3.59, "distances_to_those_before_A": [2.51, 2.76]}]}, "in the middle": {"search": "PET-MAD relaxed 825 starts, of which 138 left the phase, and r²SCAN+rVV10 relaxed 4. Of PET-MAD's starts, 29 came from the forms that like dopants or hosts take. The others ended -0.01 (out of the phase), +0.01 and +0.13 eV from this one.", "r²SCAN+rVV10_change_in_the_bonds_far_from_them_A": 0.06, "that_change_in_each_layer_from_the_top_A": [0.06, 0.1, 0.42, 0.1, 0.05], "solution_energy_eV_per_Al": {"r²SCAN+rVV10": 1.44, "r²SCAN": 1.314, "PBEsol": 1.303, "LDA": 1.513, "one-shot HSE06": 1.234, "methods_agree_on_the_sign": "yes"}, "change_from_the_undoped_film_in_the_top's_vacuum_over_the_bottom's_eV": {"PBEsol": 0.2, "LDA": 0.2}, "the_film's_own_edges_eV": {"r²SCAN+rVV10": {"top": {"ionisation_energy": 7.42, "electron_affinity": 3.41}, "bottom": {"ionisation_energy": 7.2, "electron_affinity": 3.2}, "gap": 4.0}, "one-shot HSE06": {"top": {"ionisation_energy": 8.19, "electron_affinity": 2.97}, "bottom": {"ionisation_energy": 7.97, "electron_affinity": 2.76}, "gap": 5.22}}, "r²SCAN+rVV10_sites": [{"what": "Al", "depth_under_the_top_layer_A": 7.79, "coordination": 4.0, "bond_A": 1.784, "bader_charge_e": 2.48}, {"what": "Al", "depth_under_the_top_layer_A": 4.98, "distances_to_those_before_A": [3.45], "coordination": 5.0, "bond_A": 1.888, "bader_charge_e": 2.52}, {"what": "O vacancy", "depth_under_the_top_layer_A": 6.7, "distances_to_those_before_A": [2.52, 2.19]}]}}, "r²SCAN+rVV10_structure_with_the_dopants_in_the_top_layer": {"cell_A": [[10.174, 0.0, 0.0], [0.0, 5.183, 0.0], [0.0, 0.0, 29.2]], "fractional_positions": {"O": "0.6984 0.7694 0.7600; 0.4764 0.2782 0.7506; 0.9764 0.1985 0.7389; 0.4265 0.7742 0.7031; 0.9282 0.6669 0.7016; 0.2302 0.2304 0.6895; 0.7222 0.2702 0.6867; 0.1669 0.6987 0.6724; 0.6952 0.7751 0.6706; 0.4762 0.2826 0.6619; 0.9949 0.2917 0.6495; 0.4559 0.8015 0.6143; 0.9518 0.8062 0.6136; 0.2665 0.2476 0.5967; 0.7666 0.2439 0.5944; 0.2251 0.7346 0.5851; 0.7210 0.7356 0.5838; 0.5332 0.1894 0.5666; 0.0448 0.1516 0.5622; 0.9909 0.6576 0.5265; 0.4959 0.6809 0.5248; 0.3110 0.2358 0.5055; 0.8095 0.2344 0.5047; 0.2639 0.7471 0.4955; 0.7648 0.7461 0.4945; 0.5789 0.3079 0.4750; 0.0834 0.3150 0.4739; 0.0344 0.8145 0.4367; 0.5361 0.8083 0.4355; 0.3511 0.2493 0.4160; 0.8509 0.2489 0.4157; 0.3061 0.7371 0.4044; 0.8065 0.7372 0.4039; 0.6208 0.1749 0.3854; 0.1221 0.1713 0.3853; 0.0770 0.6690 0.3454; 0.5780 0.6722 0.3447; 0.3851 0.2247 0.3280; 0.8848 0.2240 0.3279; 0.3500 0.7384 0.3106; 0.8501 0.7381 0.3103; 0.1520 0.2884 0.2970; 0.6518 0.2883 0.2968; 0.1205 0.7948 0.2517; 0.6204 0.7949 0.2512; 0.3935 0.2829 0.2400; 0.8938 0.2825 0.2400", "Hf": "0.8278 0.9727 0.7230; 0.5841 0.5471 0.7220; 0.3269 0.5427 0.6431; 0.8337 0.5319 0.6402; 0.1172 0.0099 0.6287; 0.6119 0.0453 0.6281; 0.3756 0.9497 0.5522; 0.8757 0.9460 0.5513; 0.1566 0.4427 0.5385; 0.6573 0.4521 0.5374; 0.4165 0.5344 0.4624; 0.9181 0.5313 0.4621; 0.2000 0.0337 0.4485; 0.6992 0.0342 0.4480; 0.9612 0.9467 0.3720; 0.4611 0.9461 0.3718; 0.2404 0.4471 0.3590; 0.7404 0.4482 0.3587; 0.0050 0.5249 0.2794; 0.5051 0.5256 0.2792; 0.2733 0.0369 0.2712; 0.7732 0.0366 0.2711", "Al": "0.3881 0.1073 0.7097; 0.0619 0.4229 0.7019"}}, "run_times": ["a crystal's r²SCAN+rVV10 relaxation in VASP, with steps from PET-MAD (12 atoms): 473 s on 16 vCPUs (AMD EPYC).", "a search of the faces with the learned potential PET-MAD, 4 runs (36 to 72 atoms): 132 to 349 s each on 16 vCPUs (AMD EPYC, Intel Xeon).", "a film's r²SCAN+rVV10 relaxation in VASP, with steps from PET-MAD, 16 runs (36 to 72 atoms): 607 to 1,586 s each on 16 vCPUs (AMD EPYC, Intel Xeon).", "a search of the dopants' sites with the learned potential PET-MAD, 12 runs (71 atoms): 263 to 512 s each on 32 vCPUs (AMD EPYC, Intel Xeon).", "a search of the dopants' sites with the learned potential PET-MAD, 17 runs (71 atoms): 13 to 196 s each on 8 vCPUs (AMD EPYC, Intel Xeon).", "a film's single points in VASP, in r²SCAN+rVV10, r²SCAN, PBEsol and the LDA, with Bader's charges by critic2, 4 runs (71 to 72 atoms): 1,119 to 2,548 s each on 16 vCPUs (AMD EPYC, Intel Xeon).", "a film's one-shot HSE06 single point in VASP, after one in r²SCAN+rVV10, 4 runs (71 to 72 atoms): 693 to 961 s each on 16 vCPUs (AMD EPYC, Intel Xeon).", "a crystal's single points in VASP, in r²SCAN+rVV10, r²SCAN, PBEsol and the LDA, with Bader's charges by critic2, 2 runs (10 to 24 atoms): 283 to 471 s each on 8 vCPUs (AMD EPYC).", "a crystal's one-shot HSE06 single point in VASP, after one in r²SCAN+rVV10 (24 atoms): 163 s on 16 vCPUs (AMD EPYC).", "a crystal's r²SCAN+rVV10 relaxation in VASP, with steps from PET-MAD (10 atoms): 385 s on 8 vCPUs (AMD EPYC).", "a crystal's one-shot HSE06 single point in VASP, after one in r²SCAN+rVV10, 2 runs (10 to 12 atoms): 135 to 153 s each on 8 vCPUs (AMD EPYC).", "a crystal's single points in VASP, in r²SCAN+rVV10, r²SCAN, PBEsol and the LDA, with Bader's charges by critic2 (12 atoms): 176 s on 16 vCPUs (AMD EPYC)."]}